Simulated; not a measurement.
{"formula": "Cu2Ga2Se3S", "space_group": "C2", "property": "Seebeck coefficient against doping and temperature", "of": {"carriers": "electrons"}, "method": {"name": "Boltzmann equation at a constant relaxation time, on r²SCAN's bands with spin–orbit coupling", "program": "The DFT code and BoltzTraP2 26.3.1", "known_error": "In our tests on 18 doped crystals with gaps under 1 eV in r²SCAN, it missed 76 measured coefficients by 24 μV/K in the median, and nine in ten by under 100."}, "notes": ["BoltzTraP2 interpolated the bands from 302 k-points that symmetry leaves distinct, and misses further points near the edges by about 1 meV.", "Each mass is that of one parabolic band with as many electrons and the same conductivity or Seebeck coefficient. Those are of the electrons alone, and count the undoped crystal's own among them.", "The values without an axis are for grains of all orientations side by side. In so low a symmetry the axes are the conductivity's principal ones, which are found anew at each doping and temperature.", "While one sign of carrier conducts, the coefficient depends on how the relaxation time changes with energy, and not on its length. The second set of values has scattering in proportion to the density of states, which in doped crystals missed measurements by more, nearly always falling short, and sometimes had the wrong sign.", "The highest power factor is sought among the dopings of 10¹⁷ to 10²¹ per cm³ that give the coefficient the carriers' own sign, and leave the Fermi level within 0.5 eV of the gap.", "Doping only moves the Fermi level in the static crystal's bands, which is crude at 10²¹ per cm³. Phonon drag and polarons are left out, and whether the crystal can be so doped or so heated isn't calculated.", "The remaining notes are on the crystal's structure and ground state.", "r²SCAN puts Cu's and Ag's filled d levels too high, so such a compound's gap is typically 0.6 to 1.1 eV too narrow, and can close."], "caution": "Some of these results are doubtful; see the notes after them.", "structure": {"cell": {"a": 12.236, "b": 5.542, "c": 5.526, "beta": 116.53}, "sites": [["Cu", "4c", 0.1177, 0, 0.8518], ["Ga", "4c", 0.1232, 0.4804, 0.3787], ["Se", "2a", 0, 0.7396, 0], ["Se", "4c", 0.2502, 0.735, 0.7568], ["S", "2b", 0, 0.2409, 0.5]], "relaxed_in": "r²SCAN", "starting_structure": "a calculated one from the Open Quantum Materials Database"}, "values": {"net_doping_per_cm3": [1e+18, 1e+19, 1e+20, 1e+21], "seebeck_coefficient_microvolt_per_K": {"300 K": [-214, -74, -23, null], "600 K": [-307, -136, -46, null], "900 K": [-343, -186, -73, null]}, "seebeck_coefficient_with_scattering_by_density_of_states_microvolt_per_K": {"300 K": [-161, -35, 1, null], "600 K": [-243, -78, 0, null], "900 K": [-288, -116, -5, null]}, "seebeck_coefficient_by_axis_microvolt_per_K": {"best conducting": {"300 K": [-214, -74, -23, null], "600 K": [-306, -136, -47, null], "900 K": [-346, -186, -74, null]}, "second": {"300 K": [-214, -73, -22, null], "600 K": [-306, -135, -45, null], "900 K": [-338, -184, -71, null]}, "third": {"300 K": [-214, -74, -23, null], "600 K": [-307, -136, -47, null], "900 K": [-344, -186, -75, null]}}, "conductivity_over_relaxation_time_1e18_per_ohm_m_s": {"300 K": [0.23, 2.0, 12, null], "600 K": [0.21, 1.8, 11, null], "900 K": [0.2, 1.7, 11, null]}, "conductivity_over_relaxation_time_by_axis_1e18_per_ohm_m_s": {"best conducting": {"300 K": [0.25, 2.1, 12, null], "600 K": [0.22, 1.9, 12, null], "900 K": [0.21, 1.8, 11, null]}, "second": {"300 K": [0.23, 2.0, 11, null], "600 K": [0.21, 1.8, 11, null], "900 K": [0.2, 1.7, 10, null]}, "third": {"300 K": [0.22, 1.9, 11, null], "600 K": [0.2, 1.8, 11, null], "900 K": [0.19, 1.6, 10, null]}}, "undoped_seebeck_coefficient_microvolt_per_K": {"600 K": -444, "900 K": -295}, "undoped_seebeck_coefficient_with_scattering_by_density_of_states_microvolt_per_K": {"600 K": -600, "900 K": -386}, "undoped_seebeck_coefficient_by_axis_microvolt_per_K": {"best conducting": {"600 K": -372, "900 K": -269}, "second": {"600 K": -510, "900 K": -319}, "third": {"600 K": -456, "900 K": -298}}, "undoped_conductivity_over_relaxation_time_1e18_per_ohm_m_s": {"600 K": 0.0033, "900 K": 0.07}, "undoped_conductivity_over_relaxation_time_by_axis_1e18_per_ohm_m_s": {"best conducting": {"600 K": 0.0036, "900 K": 0.073}, "second": {"600 K": 0.0033, "900 K": 0.07}, "third": {"600 K": 0.0031, "900 K": 0.066}}, "undoped_carriers_of_each_sign_per_cm3": {"600 K": 1.4e+16, "900 K": 3.3e+17}, "fermi_level_above_the_conduction_band_bottom_eV": {"300 K": [0.01, 0.14, 0.47, null], "600 K": [-0.05, 0.11, 0.46, null], "900 K": [-0.13, 0.08, 0.43, null]}, "conductivity_mass_in_electron_masses": {"300 K": [0.12, 0.14, 0.24, null], "600 K": [0.14, 0.15, 0.25, null], "900 K": [0.16, 0.17, 0.26, null]}, "seebeck_mass_in_electron_masses": {"300 K": [0.11, 0.12, 0.16, null], "600 K": [0.12, 0.12, 0.17, null], "900 K": [0.12, 0.13, 0.18, null]}, "highest_power_factor_over_relaxation_time_1e10_W_per_m_K2_s": {"300 K": 1.2, "600 K": 3.4, "900 K": 6.2}, "doping_at_that_power_factor_per_cm3": {"300 K": 3e+18, "600 K": 1e+19, "900 K": 2e+19}, "seebeck_coefficient_at_that_power_factor_microvolt_per_K": {"300 K": -138, "600 K": -136, "900 K": -130}, "gap_of_these_bands_eV": 0.72}, "ground_state": {"method": "r²SCAN", "program": "dft", "energy_above_hull_meV_per_atom": 4, "magnetic_order": "none"}, "notes_on_the_results": {"notes": ["The undoped crystal's own electrons and holes change the coefficient by 10 μV/K or more up to 10¹⁸ per cm³ at 900 K, and the second set's often at heavier doping and lower temperature too. Those values hang on the gap, and on giving electrons and holes the same relaxation time. r²SCAN usually makes a gap too narrow. HSE06 gives these bands a gap of 1.51 eV.", "The bands have a gap of 0.72 eV, against a gap of 0.73 eV without spin–orbit coupling.", "Within 0.3 eV of their bottom, the conduction bands have minima at Γ (one valley).", "The undoped values hang on the gap, and the coefficient above all on the assumption that electrons and holes have the same relaxation time. At 600 K they hold only for a perfect crystal, since a real one's defects can outnumber so few carriers. At 300 K the gap is too wide for the sums to give them.", "A null Seebeck coefficient at one doping is where the Fermi level would lie over 0.5 eV beyond the gap, which wasn't calculated."]}, "run_times": {"this_property": ["r²SCAN+SOC single point with band energies, 4 runs (8 atoms, 135 k-points): from 27 s (bands at 14 k-points) to 57 s (bands at 140 k-points) on 16 vCPUs (AMD EPYC), summing to 2.8 min.", "BoltzTraP2, band interpolation and Boltzmann transport (8 atoms, 12 bands, 302 irreducible k-points): 34 s on 4 vCPUs (AMD EPYC).", "BoltzTraP2, band interpolation and search for valleys (8 atoms, 12 bands, 302 irreducible k-points): 27 s on 4 vCPUs (AMD EPYC).", "Together these used 49 vCPU-minutes."]}}